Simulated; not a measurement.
{"formula": "SrCeN2", "space_group": "R-3m", "property": "elastic stiffness", "method": {"name": "r²SCAN, from the stresses under strains of about 1% with the atoms relaxed, at 0 K", "program": "dft", "known_error": "In our tests of r²SCAN on semiconductors and insulators without moments, the bulk modulus was typically 6% from the measured one (167 crystals), and the shear modulus 4%, mostly too high (57)."}, "notes": ["The constants are the independent ones, in Voigt's notation, with x along a and y in the plane of a and b.", "The first three moduli are a polycrystal's, as Hill's means of Reuss's and Voigt's bounds, and they give the sound speeds and the Debye temperature. The hydrostatic bulk modulus is a single crystal's, in the limit of zero pressure. The minimum conductivity is Cahill's estimate of what vibrations alone would carry in the same solid fully disordered, at high temperature, and isn't the crystal's.", "An elastically stable crystal can still have unstable vibrations.", "The remaining notes are on the crystal's structure and ground state.", "The gap in r²SCAN is typically 20 to 30% too narrow, by our tests."], "structure": {"cell": {"a": 3.638, "c": 17.948}, "sites": [["Sr", "3a", 0, 0, 0], ["Ce", "3b", 0, 0, 0.5], ["N", "6c", 0, 0, 0.2357]], "relaxed_in": "r²SCAN", "starting_structure": "a measured one from the Crystallography Open Database"}, "values": {"bulk_modulus_GPa": 124, "shear_modulus_GPa": 63.7, "young_modulus_GPa": 163, "poisson_ratio": 0.28, "elastically_stable": true, "elastic_constants_GPa": {"C11": 232, "C12": 96.1, "C13": 65.0, "C33": 209, "C44": 55.1, "C14": -11.2}, "density_g_per_cm3": 6.19, "hydrostatic_bulk_modulus_GPa": 124, "bulk_modulus_bounds_GPa": [124, 125], "shear_modulus_bounds_GPa": [62.0, 65.4], "universal_anisotropy_index": 0.28, "bulk_over_shear_modulus": 1.95, "young_moduli_along_x_y_z_GPa": [180, 180, 184], "linear_compressibilities_along_x_y_z_per_TPa": [2.4, 2.4, 3.29], "longitudinal_sound_speed_km_per_s": 5.81, "transverse_sound_speed_km_per_s": 3.21, "mean_sound_speed_km_per_s": 3.57, "debye_temperature_K": 413, "minimum_lattice_thermal_conductivity_W_per_m_K": 1.0}, "ground_state": {"method": "r²SCAN", "program": "dft", "energy_above_hull_meV_per_atom": 0, "magnetic_order": "none"}, "run_times": {"this_property": ["r²SCAN relaxation in a fixed cell for the elastic constants, 4 runs (4 atoms, 256 k-points): from 21 s to 26 s (both of those: 4 steps) on 4 vCPUs (AMD EPYC), summing to 92 s."]}}